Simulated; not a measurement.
{"material": "5 layers of BN, stacked as Ab Ca Ab Bc Ca", "series": ["5 layers of BN: the stacking changes"], "method": "Plane-wave PAW DFT in VASP, with static nuclei and a dipole correction, for a free-standing stack. It's relaxed in r²SCAN+rVV10 at 550 eV and 15×15 k-points, and again in each of rev-vdW-DF2, optB86b-vdW and LDA, on that method's own lattice. The lattice is the lone layer's. HSE06-D3(BJ) gives single points on the r²SCAN+rVV10 structures, at 450 eV and 12×12 k-points. Levels are generalised Kohn–Sham ones, on the mesh and the lines of symmetry, or for HSE06 on its mesh and at the main method's edges and valleys. Spin–orbit coupling is left out unless it's named, and starts with spin were tried in r²SCAN+rVV10. Each layer's type of structure is assumed, and it may never have been made in that form. The stacking is chosen, and keeps its threefold symmetry. It needn't be the lowest. The FFT grids are set by hand, so that compared runs share them, and VASP warns wherever one is under its accurate size.", "definitions": "A stacking's letters are its planes' sites from the bottom, with capitals for the anions and a space between layers. Two layers are parallel if the sites run the same way from the first plane of each to its second. The binding energy is against the layers alone on the same lattice, per area of one interface, and a spacing is between the facing planes of atoms. The potential's step is the electrostatic potential in the vacuum above less that below, and so is positive where the dipole points up. An electron's vacuum level is that much higher below than above. The polarisation is the dipole per area, which is ε₀ times the step. The moved electrons are those that cross the middle of a gap as the layers are put together.", "known_errors": ["Against measurements, r²SCAN+rVV10's mean absolute error, as a share of their mean, is 16% for the steps of BN's and four dichalcogenides' parallel stacks of 2 to 6 layers (chiefly Wang et al., arXiv:2108.07659, and Cao et al., arXiv:2407.20303; 14 values, mostly too low; 18% in changes between like cases, with 13 of 16 the right way; mark met); 0.3% for hexagonal layers' lattice constants, against their bulk crystals' (11 values, mostly too high; 2.2% in changes between like cases, with 53 of 53 the right way; mark met); 1.6% for the distances between layers' middles, against their bulk crystals' (13 values, mostly too high; 3.4% in changes between like cases, with 67 of 67 the right way; mark met). The marks are our own, and were set beforehand.", "r²SCAN+rVV10's steps are 10% off measured ones in bilayers and 20% in thicker stacks, for BN and dichalcogenides. It puts MoS₂'s above those of WS₂, MoSe₂ and WSe₂, where the one study of all four puts it lowest.", "The LDA has no long-range dispersion. Its binding energies in an early sample of bilayers differ from r²SCAN+rVV10's by 34% (144 cases, mostly below, and 50% at worst).", "Band edges and gaps weren't checked against measurements. These methods' gaps, HSE06's included, are usually under a free layer's quasiparticle gap."], "layers": [{"layer": "BN", "structure": "a flat honeycomb", "r²SCAN+rVV10": {"own_lattice_constant_A": 2.498, "strain_percent": 0.0, "size_of_its_own_step_V": 0.0}}], "each_layer_against_the_one_below": ["parallel", "parallel", "parallel", "parallel"], "lattice_constant_A": {"r²SCAN+rVV10": 2.498, "rev-vdW-DF2": 2.509, "optB86b-vdW": 2.51, "LDA": 2.489}, "binding_energy_meV_per_A2": {"r²SCAN+rVV10": 21.53, "LDA": 10.29}, "spacings_from_the_bottom_A": {"r²SCAN+rVV10": [3.275, 3.262, 3.264, 3.277], "rev-vdW-DF2": [3.269, 3.259, 3.261, 3.272], "optB86b-vdW": [3.255, 3.247, 3.25, 3.258], "LDA": [3.224, 3.229, 3.233, 3.228]}, "potential's_step_mV": {"r²SCAN+rVV10": 248.7, "rev-vdW-DF2": 283.0, "optB86b-vdW": 291.8, "LDA": 295.2, "HSE06-D3(BJ)": 236.0}, "methods_agree_on_its_sign": "yes", "polarisation_pC_per_m": {"r²SCAN+rVV10": 2.202, "rev-vdW-DF2": 2.506, "optB86b-vdW": 2.584, "LDA": 2.614, "HSE06-D3(BJ)": 2.09}, "rise_of_the_mean_potential_at_the_atoms_from_each_layer_to_the_next_mV": {"r²SCAN+rVV10": [-90.3, 122.5, 122.6, 94.0], "rev-vdW-DF2": [-102.9, 137.7, 140.2, 108.1], "rev-vdW-DF2 with spin–orbit coupling": [-102.9, 137.7, 140.2, 108.1], "optB86b-vdW": [-112.5, 141.5, 145.0, 117.9], "LDA": [-126.4, 142.7, 147.8, 131.3], "HSE06": [-87.8, 115.1, 117.5, 91.7]}, "electrons_moved_up_across_each_gap_1e12_per_cm2": {"r²SCAN+rVV10": [2.99, -3.26, -3.2, -2.94]}, "gap_eV": {"r²SCAN+rVV10": 4.712, "rev-vdW-DF2": 4.071, "rev-vdW-DF2 with spin–orbit coupling": 4.071, "optB86b-vdW": 4.076, "LDA": 3.937, "HSE06": 5.457}, "valence_and_conduction_edges_against_the_vacuum_above_eV": {"r²SCAN+rVV10": [-5.77, -1.058], "rev-vdW-DF2": [-5.669, -1.598], "rev-vdW-DF2 with spin–orbit coupling": [-5.669, -1.598], "optB86b-vdW": [-5.624, -1.547], "LDA": [-5.738, -1.8], "HSE06": [-6.318, -0.862]}, "their_places": {"r²SCAN+rVV10": ["0.95 of the way from Γ to K, with 14%, 78%, 7%, 0% and 0% on the layers from the bottom", "M, with 1%, 7%, 23%, 40% and 29% on the layers from the bottom"], "rev-vdW-DF2 with spin–orbit coupling": ["0.98 of the way from Γ to K, with 5%, 93%, 2%, 0% and 0% on the layers from the bottom", "M, with 1%, 5%, 20%, 40% and 34% on the layers from the bottom"], "HSE06": ["0.95 of the way from Γ to K, with 16%, 76%, 8%, 0% and 0% on the layers from the bottom", "M, with 1%, 7%, 23%, 40% and 29% on the layers from the bottom"]}, "r²SCAN+rVV10_structure": {"cell_A": [[2.1632, -1.2489, 0.0], [2.1632, 1.2489, 0.0], [0.0, 0.0, 27.0]], "fractional_positions": {"N": "0.0000 0.0000 0.2578; 0.6667 0.6667 0.3792; 0.0000 0.0000 0.4999; 0.3333 0.3333 0.6208; 0.6667 0.6667 0.7422", "B": "0.3333 0.3333 0.2579; 0.0000 0.0000 0.3792; 0.3333 0.3333 0.5000; 0.6667 0.6667 0.6208; 0.0000 0.0000 0.7422"}}, "run_times": ["r²SCAN+rVV10 relaxation in VASP, 3 runs (2 atoms): 38 to 86 s each on 8 vCPUs (AMD EPYC).", "r²SCAN+rVV10 relaxation in VASP (10 atoms): 548 s on 16 vCPUs (AMD EPYC).", "r²SCAN+rVV10 single point and bands in VASP (10 atoms): 219 s on 32 vCPUs (AMD EPYC).", "rev-vdW-DF2 relaxation in VASP, 3 runs (2 to 10 atoms): 40 to 341 s each on 8 vCPUs (AMD EPYC).", "rev-vdW-DF2 single point and bands in VASP (10 atoms): 96 s on 16 vCPUs (Intel Xeon).", "rev-vdW-DF2 single point and bands with spin–orbit coupling in VASP (10 atoms): 363 s on 32 vCPUs (AMD EPYC).", "optB86b-vdW relaxation in VASP, 3 runs (2 to 10 atoms): 53 to 436 s each on 8 vCPUs (AMD EPYC).", "optB86b-vdW single point and bands in VASP (10 atoms): 123 s on 16 vCPUs (Intel Xeon).", "LDA relaxation in VASP, 3 runs (2 to 10 atoms): 17 to 354 s each on 8 vCPUs (AMD EPYC).", "LDA single point and bands in VASP (10 atoms): 95 s on 16 vCPUs (AMD EPYC).", "r²SCAN+rVV10 single points with spin in VASP (10 atoms): 537 s on 16 vCPUs (Intel Xeon).", "r²SCAN+rVV10 single points of the layers, together and alone, in VASP (10 atoms): 340 s on 16 vCPUs (Intel Xeon).", "HSE06-D3(BJ) single point in VASP (10 atoms): 579 s on 32 vCPUs (AMD EPYC)."]}